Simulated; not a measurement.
{"formula": "Ba3PtAu", "space_group": "C2/m", "property": "relaxed structure and formation energy", "method": {"name": "r²SCAN", "program": "our DFT code", "known_error": "On alloys and other crystals with few anions or none in our tests, it missed measured formation enthalpies by 0.05 eV per atom and volumes by 1.5% on average. Its competing phases and elements may have used any of our builds. Put on one zero, their energies agreed within 0.13 meV per atom in nine of ten, but about one magnetic run in fifty ended in another state."}, "notes": ["The values with spin–orbit coupling rest on a further run, with no atom moved. All the others leave it out. In our tests on six compounds, our DFT code and VASP differed by 0.01 eV per atom on average in the coupling's effect on the formation energy.", "The hull is built from a list of measured and predicted phases of these elements, in the same method. Most of those were relaxed by a learned potential and then loosely by DFT, which in a few left the potential's cell as it was.", "In our tests the cohesive energies of 22 transition metals missed by 0.4 eV per atom on average, and a compound carries its elements' errors in proportion.", "The states at the Fermi level are averaged over about 0.1 eV.", "A label such as Ba1 counts that element's sites, in the structure's order.", "The formation energy is relative to bcc Ba, fcc Pt and fcc Au.", "Our list of phases has no other structure of this formula, so none was compared."], "caution": "Some of these results are doubtful; see the notes after them.", "values": {"formation_energy_eV_per_atom": -0.705, "energy_above_hull_meV_per_atom": 44, "cohesive_energy_eV_per_atom": 3.75, "band_gap_eV": 0.0, "states_at_fermi_level_per_eV_per_atom": 0.62, "unenhanced_sommerfeld_coefficient_mJ_per_K2_per_mol_of_atoms": 1.45, "density_g_per_cm3": 7.5, "volume_Å3_per_atom": 35.58, "magnetic_order": "none", "formation_energy_with_spin_orbit_eV_per_atom": -0.676, "band_gap_with_spin_orbit_eV": 0.0, "states_at_fermi_level_with_spin_orbit_per_eV_per_atom": 0.62, "dimensions_of_bonding": 3, "is_polar": false, "nearest_neighbours_Å": {"Ba–Pt": 3.19, "Ba–Au": 3.35}, "neighbours": {"Ba1": "2 Pt at 3.19 and 3.32 Å, 3 Au (2 at 3.35 and 1 at 3.53 Å) and 6 Ba at 3.80 to 4.07 Å", "Ba2": "3 Pt (1 at 3.28 and 2 at 3.35 Å), 3 Au (2 at 3.44 and 1 at 3.53 Å) and 6 Ba at 3.73 to 4.07 Å", "Ba3": "3 Pt (2 at 3.25 and 1 at 3.60 Å), 2 Au at 3.41 and 3.42 Å and 6 Ba at 3.73 to 4.09 Å", "Pt": "8 Ba at 3.19 to 3.60 Å", "Au": "8 Ba at 3.35 to 3.53 Å"}, "shortest_distances_of_other_pairs_Å": {"Au–Au": 3.99}, "lowest_mixture_of_other_formulas": [{"formula": "Ba2Pt", "space_group": "R-3m", "share_of_atoms": 0.6, "formation_energy_eV_per_atom": -0.723, "structure_is_from": "Alexandria"}, {"formula": "BaAu", "space_group": "Pnma", "share_of_atoms": 0.4, "formation_energy_eV_per_atom": -0.789, "structure_is_from": "the Materials Project"}], "energy_above_that_mixture_meV_per_atom": 44}, "structure": {"cell": {"a": 16.782, "b": 5.434, "c": 9.456, "beta": 124.38}, "sites": [["Ba", "4i", 0.0848, 0, 0.4273], ["Ba", "4i", 0.2468, 0, 0.2307], ["Ba", "4i", 0.4144, 0, 0.0904], ["Pt", "4i", 0.1546, 0, 0.8188], ["Au", "4i", 0.3396, 0, 0.6712]], "relaxed_in": "r²SCAN", "before_relaxation": {"source": "a calculated one from the Alexandria database", "space_group": "C2/m", "cell": {"a": 17.926, "b": 5.048, "c": 10.299, "beta": 121.18}, "sites": [["Ba", "4i", 0.0453, 0, 0.3745], ["Ba", "4i", 0.2669, 0, 0.3316], ["Ba", "4i", 0.3655, 0, 0.049], ["Pt", "4i", 0.158, 0, 0.7665], ["Au", "4i", 0.3771, 0, 0.7204]]}}, "notes_on_the_results": {"notes": ["DFT reaches this structure both by itself and after a learned potential has taken the relaxation's first steps. No distortion of lower symmetry was looked for, except any that an order of spins or orbitals brings, so the crystal may be unstable against one.", "The crystal's relaxation moved far from the starting structure.", "No lower state came from starting with parallel spins."]}, "run_times": {"relaxation_and_ground_state": ["The learned potential PET-MAD, first guess at the structure, which DFT may not use (10 atoms): 20 s on 4 vCPUs (Intel Xeon).", "Our DFT code, r²SCAN single point, 3 runs (10 atoms): from 19 s (108 k-points, light settings) to 88 s (36 k-points, spin-polarised) on 4 vCPUs (Intel Xeon), summing to 2.4 min.", "Our DFT code, r²SCAN single point, 2 runs (10 atoms, 108 k-points, spin-polarised, light settings): 20 to 32 s each on 16 vCPUs (Intel Xeon).", "Our DFT code, r²SCAN relaxation, 4 runs (10 atoms): from 7 s (45 k-points, 3 steps) to 30 s (120 k-points, 6 steps) on 16 vCPUs (Intel Xeon), summing to 83 s.", "Our DFT code, r²SCAN single point with band energies (10 atoms, 135 k-points, bands at 164 k-points): 34 s on 16 vCPUs (Intel Xeon).", "Our DFT code, r²SCAN single point with density of states (10 atoms, 72 k-points, 576-point k-mesh for the density of states): 15 s on 16 vCPUs (Intel Xeon).", "Our DFT code, r²SCAN+SOC single point with density of states (10 atoms, 72 k-points, 576-point k-mesh for the density of states): 69 s on 16 vCPUs (Intel Xeon).", "Together these used 78 vCPU-minutes."]}}